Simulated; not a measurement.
{"formula": "CrN2Se2", "space_group": "C2/m", "property": "electric field gradients and quadrupole couplings", "method": {"name": "r²SCAN+rVV10", "program": "dft", "known_error": "These runs use the DFT code's usual PAW data, as the ground state did."}, "notes": ["The gradients are for atoms at rest. Vzz is the tensor's principal value of largest size. A coupling is the size of eQVzz/h, for the isotope's tabulated quadrupole moment Q (Stone, IAEA, INDC(NDS)-0833, 2021).", "The gradients are those of the magnetic state, whose order, uneven filling of the orbitals or slight distortion can give a site a gradient or an asymmetry that the structure's symmetry forbids. Where it makes a site's atoms differ, the largest is given. An NQR line leaves out the hyperfine field of that order, which would split it.", "The remaining notes are on the crystal's structure and ground state.", "r²SCAN+rVV10 can give a metal moments that are too large, or that the real one lacks, and can choose the wrong order."], "caution": "Some of these results are doubtful; see the notes after them.", "values": {"sites": {"Cr": {"Vzz_1e21_V_per_m2": -4.52, "asymmetry": 0.17, "isotope": "53Cr", "quadrupole_coupling_size_MHz": 16.4, "highest_NQR_line_MHz": 8.23}, "N": {"Vzz_1e21_V_per_m2": -11.7, "asymmetry": 0.01, "Vzz_axis": "towards a neighbouring N", "isotope": "14N", "quadrupole_coupling_size_MHz": 5.76, "highest_NQR_line_MHz": 4.33}, "Se": {"Vzz_1e21_V_per_m2": -18.0, "asymmetry": 0.19}}}, "structure": {"cell": {"a": 5.862, "b": 3.344, "c": 10.362, "beta": 96.45}, "sites": [["Cr", "2a", 0, 0, 0], ["N", "4i", 0.4489, 0, 0.4525], ["Se", "4i", 0.3011, 0, 0.8496]], "relaxed_in": "r²SCAN+rVV10", "starting_structure": "a calculated one from the Alexandria database"}, "ground_state": {"method": "r²SCAN+rVV10", "program": "dft", "energy_above_hull_meV_per_atom": 59, "magnetic_order": "antiferromagnetic"}, "notes_on_the_results": {"notes": ["By Löwdin's projections in the DFT code, N's p orbital along the axis of Vzz holds 1.36 electrons, and the two across it 0.99 each on average. These counts move charge from anions to cations, so they compare only between sites with like neighbours, and to about 0.03 electron. In our tests such counts followed large changes of a gradient, but not always those of about 10%.", "At Cr and Se, a coarser mesh of k-points may change the gradient by up to a quarter, or by 0.04 × 10²¹ V/m² where it is small.", "The remaining notes are on the crystal's structure and ground state.", "In its magnetic order, a distortion shifts atoms by up to 0.07 Å, which is averaged out in the structure that is given.", "The ground state's bands, in r²SCAN+rVV10, touch or overlap only slightly, and that functional can close a real gap."]}, "run_times": {"this_property": ["r²SCAN+rVV10 single point with electric field gradients (20 atoms, 450 k-points, spin-polarised): 72 s on 16 vCPUs (Intel Xeon).", "r²SCAN+rVV10 single point with electric field gradients on a coarser k-mesh as a check (20 atoms, 224 k-points, spin-polarised): 52 s on 16 vCPUs (Intel Xeon).", "r²SCAN+rVV10 single point (20 atoms, 240 k-points, spin-polarised): 63 s on 16 vCPUs (AMD EPYC).", "Together these used 50 vCPU-minutes."]}}